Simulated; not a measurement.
{"formula": "Tl2Fe(SO4)2·6H2O", "space_group": "P2_1/c", "property": "magnetic ground state among collinear orders", "method": {"name": "r²SCAN+U (U = 2.5 eV on Fe)", "program": "dft", "known_error": "On oxides and halides with a U in our tests, it told rightly whether a magnet has a net moment or is an antiferromagnet in 158 of 184, missed measured ordered moments by 0.3 μB on average, and gave an order to 10 of 11 that really have none. Its competing phases and elements may have used any of our builds. Put on one zero, their energies agreed within 0.13 meV per atom in nine of ten, but about one magnetic run in fifty ended in another state."}, "notes": ["The moments are spins alone, and a site's is that within a sphere whose radius is about 0.4 of its atom's shortest bond.", "The values with spin–orbit coupling rest on a further run, with no atom moved and the spins started along c. All the others leave it out.", "In our tests on oxides, the gap in r²SCAN with a U missed measured ones by 0.5 eV on average, and was about as often too wide as too narrow.", "With spin–orbit coupling a gap in r²SCAN+U is usually too narrow, so it needn't be nearer the real one than the gap without."], "caution": "Some of these results are doubtful; see the notes after them.", "structure": {"cell": {"a": 6.247, "b": 12.364, "c": 9.183, "beta": 105.56}, "sites": [["Tl", "4e", 0.3465, 0.15, 0.6324], ["Fe", "2a", 0, 0, 0], ["H", "4e", 0.0089, 0.6904, 0.6515], ["H", "4e", 0.0759, 0.5997, 0.7759], ["H", "4e", 0.0992, 0.1264, 0.2523], ["H", "4e", 0.3264, 0.0957, 0.2184], ["H", "4e", 0.3255, 0.6463, 0.5258], ["H", "4e", 0.3386, 0.5625, 0.4008], ["S", "4e", 0.2661, 0.6341, 0.0928], ["O", "4e", 0.0197, 0.115, 0.8261], ["O", "4e", 0.0521, 0.673, 0.1159], ["O", "4e", 0.1714, 0.116, 0.1712], ["O", "4e", 0.226, 0.5671, 0.955], ["O", "4e", 0.3002, 0.5697, 0.4972], ["O", "4e", 0.3857, 0.5671, 0.2245], ["O", "4e", 0.4084, 0.7282, 0.0814]], "relaxed_in": "r²SCAN+U (U = 2.5 eV on Fe)", "starting_structure": "a calculated one from the Materials Project"}, "values": {"magnetic_order": "ferromagnetic", "kind_of_order_is_decided_in_this_method": false, "net_moment_μB_per_formula_unit": 4.0, "magnetisation_T": 0.14, "site_moments_μB": {"Fe": 3.48}, "with_spin_orbit": {"sizes_of_spin_moments_μB": {"Fe": 3.48}, "net_spin_moment_μB_per_formula_unit": 4.0}, "without_it_on_the_same_k_points": {"sizes_of_spin_moments_μB": {"Fe": 3.48}, "net_spin_moment_μB_per_formula_unit": 4.0}}, "ground_state": {"method": "r²SCAN+U", "program": "dft", "energy_above_hull_meV_per_atom": 0}, "notes_on_the_results": {"notes": ["The lowest orders that were compared lie within 1 meV per magnetic atom of each other, so in this method the crystal would order only below about 10 K, if at all, unless other pairs of spins couple more strongly.", "The magnetic order is undecided, since the lowest states are too close to rank with confidence. One of them has opposed spins and no net moment, and the values are for another.", "This is the lowest state found from seven collinear starts. With the full k-points, and relaxed only where that promised a gain, the best other state, in which the share of Fe–Fe pairs that are opposed is none at 6.25 Å and all at 7.70 Å, lies within 0.1 meV per Fe of it.", "The electrons with a U may settle in several states, and this is the lowest that a search found in this cell.", "The ground state's band edges weren't searched for again with spin–orbit coupling, so its gap with that may be too wide."]}}